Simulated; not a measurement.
{"material": "amorphous SiO₂/largely crystalline HfO₂ with an oxide layer of 50% Ta and 50% Y", "family": "dipole layers between amorphous silica and largely crystalline hafnia", "design": {"dopant": "Y", "codopant": "Ta", "share": 50}, "added_cations_1e14_per_cm2": {"Ta": 3.63, "Y": 3.63}, "method": "Learned potentials made this structure. NEP89 quenched the two films, and PET-MAD relaxed them, and then, with every mass set to 25 u, melted the middle of the stack at 5000 K, held it at 3200 K for 4.5 ps, cooled it to 1400 K in 9 ps and then to 100 K, and relaxed it. r²SCAN at 500 eV (PAW, Γ point, dipole correction) then relaxed it for up to 12 steps, towards 0.12 eV/Å. Atoms tagged 0 stayed where the potentials put them, and those tagged 2 moved as one body. The undoped stacks' and crystalline oxides' values were calculated beforehand in the DFT code, with the same PAW files. A threshold shift is the vacuum step of a blank, which is the same stack with a layer of HfO₂, less this stack's.", "check_against_measurements": "This method missed its check: for six elements, differences between mean shifts were 0.32 V off, where 0.25 was allowed and predicting no change gives 0.44. That supports a large change's direction, and not its size. The other quantities are unchecked. Measured with Y alone, in other stacks: −0.14 V for 0.1 nm of its oxide, and −0.22 V for 0.7 nm (Zheng et al., IEEE Transactions on Electron Devices, 2022).", "limits": "There is no silicon channel, gate metal or fixed charge, and the layer was put at the interface by hand. The potentials have no explicit long-range electrostatics. PET-MAD's energies favour large dipoles more than r²SCAN's do, so it probably exaggerates differences between layers. The slab's free faces can set its gap. The melt's height is fixed by an assumed volume for each oxide, which the added thickness mostly repeats.", "note": "This is one small glass. Its step scatters from glass to glass by 0.6 to 1.2 V, depending on the layer, so only the mean of many is a prediction. A state's shares are as the DFT code divides it among the atoms, and another division would give other shares.", "zero_of_the_shifts": "The blank only adds HfO₂ to HfO₂, which should shift nothing, yet its vacuum step lies 0.26 ± 0.05 V from that of the stack with no layer, for an unknown cause. So the zero of these shifts is unsure by about that much, and those from the blank were mostly more negative than the measured ones. This layer's mean shift is negative from the blank and positive from the stack with no layer, so the calculation doesn't show which way it moves a threshold.", "threshold_shift_of_all_cells_V": {"mean": -0.255, "standard_error": 0.076, "cells": 125, "mean_from_the_stack_with_no_layer": 0.014}, "r2SCAN": {"vacuum_step_hafnia_less_silica_eV": -0.215, "slab_gap_eV": 3.63, "highest_filled_state_shares": {"Si": 0.0, "O": 0.94, "Hf": 0.05, "Ta": 0.0, "Y": 0.0}, "lowest_empty_state_shares": {"Si": 0.0, "O": 0.37, "Hf": 0.18, "Ta": 0.45, "Y": 0.0}, "threshold_shift_V": -0.181, "largest_force_left_eV_per_angstrom": 0.082, "dopants": {"Ta": {"effective_coordination_number": 5.07, "oxygen_bond_angstrom": 1.971, "share_of_its_oxygens_on_Si": 0.3, "share_of_its_oxygens_on_Hf": 0.7}, "Y": {"effective_coordination_number": 5.49, "oxygen_bond_angstrom": 2.28, "share_of_its_oxygens_on_Si": 0.55, "share_of_its_oxygens_on_Hf": 0.35}}, "Si_O_Si_bridges": 41, "oxygens_on_one_Si": 14, "O_O_bonds": 0}, "structure_from_the_learned_potentials": {"cell_angstrom": [10.5, 10.5, 31.0], "elements": "Si O O Si Si Si Si O O Si Si O Si O O O O O O Si O O Si O O O O Si O Si O Si O O O O O O Si O O O Si O Si O Si Si O Si O Si Si O O Si O O O O O O O Si O Si O O O O O O O O O O Hf O O O O O O Hf Hf O Hf Hf Hf Hf O Hf O O Hf Hf Hf O O O O O O Hf Hf O O O O O O O Hf O O Hf O O O O O Hf O Hf O O O O O O O Hf O Hf O Hf Hf O O O Hf O Hf Hf Ta Ta Y O Y O O O O Y O O O Y O O O O O O O Ta O Ta", "tags": "111001111100101010001101100110101000101010111000011100101001101101110101111211211211111112111211211121221121112122111221211122121221121121112211111111111111111111111111", "positions_angstrom": [[1.186, 1.763, 14.442], [4.54, 4.856, 10.78], [3.898, 6.958, 12.377], [3.596, 3.694, 6.838], [5.059, 10.08, 8.658], [8.839, 4.611, 11.849], [8.994, 3.143, 14.562], [9.492, 10.142, 12.684], [0.021, 2.765, 14.974], [3.519, 5.485, 11.879], [6.963, 6.134, 8.426], [6.933, 4.547, 8.716], [9.947, 9.46, 11.198], [4.485, 0.013, 5.448], [5.656, 5.4, 14.059], [4.47, 0.942, 7.962], [1.575, 2.262, 12.953], [0.477, 1.61, 8.105], [4.698, 9.013, 7.51], [1.615, 8.083, 7.297], [3.384, 4.506, 13.198], [10.399, 5.952, 9.525], [4.222, 6.594, 6.791], [10.388, 4.406, 11.51], [7.99, 3.574, 10.978], [10.227, 4.294, 7.447], [6.672, 10.283, 8.825], [6.083, 9.038, 13.224], [4.085, 1.539, 12.877], [5.058, 1.201, 6.445], [8.827, 4.364, 13.456], [3.952, 9.093, 6.047], [10.104, 10.492, 9.981], [4.401, 7.62, 5.51], [2.312, 8.982, 6.088], [0.42, 6.954, 7.225], [8.422, 1.835, 13.811], [8.428, 6.353, 7.723], [4.345, 3.461, 9.941], [5.656, 6.439, 7.534], [0.71, 8.646, 11.817], [4.059, 3.789, 8.386], [2.737, 1.687, 11.931], [3.191, 2.655, 10.727], [7.182, 3.231, 9.62], [4.502, 2.638, 5.994], [7.608, 0.792, 7.926], [0.862, 3.185, 7.922], [8.03, 2.126, 8.797], [7.586, 7.437, 11.059], [2.206, 0.296, 11.449], [0.869, 4.939, 10.355], [9.959, 5.845, 7.964], [2.048, 3.235, 6.822], [8.802, 8.425, 10.754], [10.395, 0.1, 8.359], [6.844, 7.057, 9.709], [1.39, 3.783, 9.349], [3.802, 5.15, 6.19], [6.461, 8.154, 11.934], [4.388, 9.592, 10.01], [8.996, 0.065, 7.497], [8.057, 3.773, 15.674], [4.408, 4.483, 14.485], [0.916, 9.347, 8.098], [8.351, 0.244, 13.763], [5.74, 2.638, 10.031], [6.291, 8.067, 14.493], [6.688, 1.162, 6.61], [2.098, 5.667, 11.082], [2.917, 7.122, 7.706], [8.109, 6.067, 11.79], [3.397, 10.314, 21.358], [1.282, 3.931, 17.978], [8.264, 8.022, 19.0], [6.866, 0.325, 25.552], [7.829, 5.971, 18.151], [7.327, 1.64, 17.936], [8.796, 6.102, 23.912], [9.988, 6.185, 18.34], [4.16, 3.889, 17.843], [10.06, 4.061, 23.171], [6.836, 9.496, 17.68], [7.971, 2.161, 19.663], [3.141, 8.288, 20.082], [8.216, 7.099, 16.467], [0.394, 0.489, 19.268], [6.636, 5.412, 20.887], [0.199, 2.478, 22.091], [5.394, 5.902, 24.422], [9.442, 7.815, 21.676], [5.807, 2.225, 22.484], [6.282, 5.296, 16.888], [3.707, 9.493, 24.38], [8.685, 8.943, 16.919], [10.5, 5.988, 22.62], [7.733, 7.68, 23.206], [6.198, 1.041, 20.355], [3.441, 9.911, 15.679], [4.608, 7.628, 16.832], [6.778, 4.903, 25.396], [1.125, 0.897, 17.257], [0.498, 7.602, 23.676], [5.626, 9.944, 24.362], [4.858, 9.689, 17.308], [9.308, 3.213, 20.918], [7.54, 2.768, 23.462], [6.384, 6.114, 22.693], [1.087, 8.57, 20.356], [6.876, 8.374, 21.472], [2.118, 2.565, 23.297], [3.479, 7.646, 21.92], [2.87, 0.636, 23.124], [6.192, 7.972, 24.532], [5.719, 0.62, 15.626], [7.005, 9.552, 19.94], [4.072, 2.49, 21.357], [6.512, 0.357, 22.745], [4.752, 4.188, 23.399], [0.409, 5.95, 20.598], [3.64, 6.633, 24.924], [2.94, 4.03, 22.346], [4.893, 9.405, 19.434], [1.566, 9.644, 16.593], [8.675, 9.359, 23.823], [10.019, 0.893, 23.267], [8.38, 5.928, 20.362], [9.031, 2.489, 25.501], [9.983, 2.129, 18.892], [1.967, 5.728, 22.889], [4.587, 1.379, 23.948], [10.383, 4.238, 19.337], [8.317, 4.085, 18.56], [8.308, 1.017, 24.382], [3.395, 6.567, 19.038], [10.363, 9.515, 22.551], [8.433, 4.144, 24.597], [1.437, 3.65, 20.959], [0.732, 0.593, 21.257], [8.741, 0.151, 20.118], [2.59, 7.76, 23.68], [1.585, 9.692, 23.428], [4.159, 0.992, 19.935], [2.526, 2.517, 17.583], [0.214, 8.67, 13.914], [10.041, 7.493, 19.771], [6.285, 2.952, 16.768], [6.928, 10.401, 13.125], [3.083, 8.906, 11.509], [8.642, 10.01, 15.156], [0.926, 0.149, 14.571], [9.421, 7.403, 13.777], [10.326, 9.236, 18.226], [4.06, 7.453, 14.625], [2.746, 9.233, 18.151], [4.834, 2.98, 14.984], [0.088, 8.493, 15.888], [7.617, 6.14, 14.587], [6.616, 3.469, 20.889], [3.719, 5.399, 15.705], [5.92, 6.088, 19.156], [1.95, 8.041, 14.12], [2.561, 1.973, 15.388], [4.508, 9.51, 13.334], [4.34, 1.149, 17.848], [4.215, 0.962, 14.656], [2.287, 1.58, 19.344], [4.499, 5.804, 17.658]]}, "structure_after_r2SCAN": {"cell_angstrom": [10.5, 10.5, 31.0], "elements": "Si O O Si Si Si Si O O Si Si O Si O O O O O O Si O O Si O O O O Si O Si O Si O O O O O O Si O O O Si O Si O Si Si O Si O Si Si O O Si O O O O O O O Si O Si O O O O O O O O O O Hf O O O O O O Hf Hf O Hf Hf Hf Hf O Hf O O Hf Hf Hf O O O O O O Hf Hf O O O O O O O Hf O O Hf O O O O O Hf O Hf O O O O O O O Hf O Hf O Hf Hf O O O Hf O Hf Hf Ta Ta Y O Y O O O O Y O O O Y O O O O O O O Ta O Ta", "tags": "111001111100101010001101100110101000101010111000011100101001101101110101111211211211111112111211211121221121112122111221211122121221121121112211111111111111111111111111", "positions_angstrom": [[1.299, 1.882, 14.46], [4.569, 4.891, 10.764], [3.946, 6.996, 12.372], [3.596, 3.694, 6.838], [5.059, 10.08, 8.658], [8.868, 4.651, 11.854], [9.085, 3.221, 14.58], [9.586, 10.206, 12.675], [0.123, 2.877, 14.981], [3.563, 5.525, 11.879], [6.963, 6.134, 8.426], [6.933, 4.547, 8.716], [9.999, 9.482, 11.198], [4.485, 0.013, 5.448], [5.789, 5.469, 14.049], [4.47, 0.942, 7.962], [1.662, 2.36, 12.96], [0.477, 1.61, 8.105], [4.698, 9.013, 7.51], [1.615, 8.083, 7.297], [3.484, 4.574, 13.223], [10.418, 5.952, 9.522], [4.222, 6.594, 6.791], [10.413, 4.418, 11.515], [8.012, 3.619, 10.975], [10.227, 4.294, 7.447], [6.672, 10.283, 8.825], [6.172, 9.101, 13.21], [4.172, 1.606, 12.878], [5.058, 1.201, 6.445], [8.861, 4.416, 13.46], [3.952, 9.093, 6.047], [10.133, 10.52, 9.98], [4.401, 7.62, 5.51], [2.312, 8.982, 6.088], [0.42, 6.954, 7.225], [8.524, 1.896, 13.845], [8.428, 6.353, 7.723], [4.37, 3.489, 9.942], [5.656, 6.439, 7.534], [0.76, 8.672, 11.797], [4.059, 3.789, 8.386], [2.807, 1.738, 11.955], [3.217, 2.691, 10.728], [7.198, 3.241, 9.628], [4.502, 2.638, 5.994], [7.608, 0.792, 7.926], [0.862, 3.185, 7.922], [8.03, 2.126, 8.797], [7.627, 7.47, 11.05], [2.259, 0.342, 11.512], [0.894, 4.945, 10.36], [9.959, 5.845, 7.964], [2.048, 3.235, 6.822], [8.838, 8.467, 10.75], [10.395, 0.1, 8.359], [6.872, 7.057, 9.712], [1.39, 3.783, 9.349], [3.802, 5.15, 6.19], [6.514, 8.211, 11.917], [4.382, 9.6, 10.005], [8.996, 0.065, 7.497], [8.179, 3.859, 15.712], [4.527, 4.586, 14.491], [0.916, 9.347, 8.098], [8.452, 0.308, 13.755], [5.757, 2.652, 10.046], [6.401, 8.133, 14.48], [6.688, 1.162, 6.61], [2.128, 5.664, 11.091], [2.917, 7.122, 7.706], [8.181, 6.123, 11.793], [3.644, 10.553, 21.391], [1.542, 4.125, 18.0], [8.493, 8.216, 19.016], [7.151, 0.55, 25.6], [8.054, 6.128, 18.198], [7.496, 1.86, 17.987], [9.081, 6.327, 23.959], [10.222, 6.368, 18.408], [4.377, 4.056, 17.859], [10.345, 4.286, 23.218], [7.024, 9.656, 17.676], [8.206, 2.385, 19.68], [3.373, 8.49, 20.105], [8.422, 7.23, 16.504], [0.587, 0.688, 19.292], [6.844, 5.637, 20.945], [0.479, 2.695, 22.143], [5.679, 6.127, 24.469], [9.697, 8.037, 21.733], [6.094, 2.449, 22.529], [6.49, 5.472, 16.898], [3.992, 9.718, 24.427], [8.882, 9.066, 16.953], [10.787, 6.202, 22.69], [8.018, 7.905, 23.253], [6.436, 1.248, 20.405], [3.576, 10.069, 15.696], [4.756, 7.772, 16.815], [7.063, 5.128, 25.443], [1.341, 1.068, 17.294], [0.783, 7.828, 23.723], [5.911, 10.169, 24.409], [5.04, 9.846, 17.311], [9.592, 3.379, 20.955], [7.825, 2.993, 23.51], [6.677, 6.344, 22.747], [1.325, 8.746, 20.372], [7.14, 8.604, 21.488], [2.403, 2.79, 23.344], [3.748, 7.884, 21.949], [3.155, 0.862, 23.172], [6.477, 8.197, 24.579], [5.88, 0.733, 15.606], [7.227, 9.762, 19.943], [4.345, 2.719, 21.389], [6.796, 0.582, 22.792], [5.037, 4.414, 23.446], [0.609, 6.134, 20.667], [3.925, 6.858, 24.971], [3.223, 4.245, 22.385], [5.106, 9.624, 19.443], [1.721, 9.797, 16.638], [8.96, 9.584, 23.87], [10.304, 1.118, 23.314], [8.572, 6.161, 20.401], [9.316, 2.714, 25.549], [10.214, 2.342, 18.885], [2.252, 5.953, 22.937], [4.872, 1.604, 23.996], [10.665, 4.42, 19.377], [8.591, 4.284, 18.623], [8.593, 1.242, 24.43], [3.643, 6.764, 19.086], [10.646, 9.733, 22.616], [8.717, 4.369, 24.644], [1.718, 3.866, 20.998], [0.946, 0.793, 21.274], [8.962, 0.356, 20.078], [2.875, 7.986, 23.727], [1.87, 9.917, 23.475], [4.399, 1.218, 19.964], [2.732, 2.675, 17.589], [0.3, 8.779, 13.948], [10.254, 7.672, 19.829], [6.386, 3.083, 16.794], [7.03, 10.459, 13.118], [3.106, 8.937, 11.546], [8.806, 10.047, 15.118], [1.032, 0.276, 14.606], [9.545, 7.476, 13.83], [10.543, 9.44, 18.225], [4.15, 7.545, 14.62], [2.955, 9.4, 18.167], [4.952, 3.082, 14.994], [0.261, 8.611, 15.919], [7.726, 6.224, 14.659], [6.894, 3.699, 20.937], [3.879, 5.51, 15.725], [6.138, 6.243, 19.172], [2.064, 8.188, 14.074], [2.687, 2.114, 15.378], [4.605, 9.559, 13.33], [4.558, 1.334, 17.845], [4.349, 1.085, 14.669], [2.519, 1.778, 19.366], [4.719, 5.979, 17.684]]}, "run_times": ["melt and quench of 2 cells with the learned potential PET-MAD, 64 runs (168 atoms): 2,266 to 6,217 s each on 4 vCPUs (AMD EPYC, Intel Xeon).", "r²SCAN relaxation, 128 runs (168 atoms): 132 to 744 s each on 16 vCPUs (AMD EPYC, Intel Xeon).", "HSE06 single point, 4 runs (168 atoms): 416 to 631 s each on 16 vCPUs (AMD EPYC)."]}